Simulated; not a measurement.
{"series": "The resistivity of foreign atoms on the Al site of Al3Zr (L12)", "what_changes": "the foreign element", "about": "These values are gathered from the members' own records, and the series may have further members that aren't given here. A pair of members is compared in the methods that have both. The methods disagree on it if two put it in opposite orders, each by more than any stated margin, and it's otherwise too close to tell if one is within that margin. Signs are counted likewise. A percentage is null where the mean size is within the margin. Agreement between methods doesn't show that they're right.", "quantities": [{"quantity": "the added resistivity in the dilute limit, in µΩ·cm per at.%, as a mean over directions", "methods_and_checks": ["The cold residual resistivity of a lone relaxed defect, by plane-wave PAW DFT, with no spin–orbit coupling. This method passed its lab check on elemental metals. The main method differed from the measured residual resistivities of 67 solutes and vacancies, in 12 elemental metals, by 30% on average, where our limit for passing is 35%. The 6 vacancies were off by a factor of 1.6 on average (5 too high), and the 12 solutes in cobalt by a factor of 1.6 on average (11 too low). The worst was a magnetic solute, too low by a factor of 4.9 in r²SCAN, but within a quarter in three other functionals. The main method differed from 6 less certain values, among them Ru's only two, by a factor of 2.3 on average. We found no measurement for Rh, Ir or a compound."], "members": [{"member": "C bound to a vacancy on the Al site", "r²SCAN": 13.1, "PBEsol": 12.5, "RPBE": 12.7, "LAK": 13.4}, {"member": "N bound to a vacancy on the Al site", "r²SCAN": 12.4, "PBEsol": 12.0, "RPBE": 12.1, "LAK": 12.3}, {"member": "O beside a vacancy on the Al site", "note": "In r²SCAN it lies 0.2 eV above two separate defects, O between the sites and a vacancy on the Al site, so it's probably only metastable against parting into those.", "r²SCAN": 15.2, "PBEsol": 14.7, "RPBE": 14.7, "LAK": 15.2}, {"member": "Cl bound to a vacancy on the Al site", "r²SCAN": 16.5, "PBEsol": 16.0, "RPBE": 16.0, "LAK": 16.5}], "agreement": {"margin": 0.1, "all methods": {"on_each_member's_sign": {"agree": 4, "disagree": 0}, "on_each_pair's_order": {"agree": 6, "disagree": 0}}, "PBEsol against r²SCAN": {"on_each_member's_sign": {"agree": 4, "disagree": 0}, "on_each_pair's_order": {"agree": 6, "disagree": 0}, "mean_difference": -0.5, "mean_absolute_difference_as_percent_of_the_mean_size": 3.5, "mean_absolute_difference_in_changes_between_members_as_percent_of_their_mean_size": 4.2}, "RPBE against r²SCAN": {"on_each_member's_sign": {"agree": 4, "disagree": 0}, "on_each_pair's_order": {"agree": 6, "disagree": 0}, "mean_difference": -0.425, "mean_absolute_difference_as_percent_of_the_mean_size": 3.0, "mean_absolute_difference_in_changes_between_members_as_percent_of_their_mean_size": 4.9}, "LAK against r²SCAN": {"on_each_member's_sign": {"agree": 4, "disagree": 0}, "on_each_pair's_order": {"agree": 6, "disagree": 0}, "mean_difference": 0.05, "mean_absolute_difference_as_percent_of_the_mean_size": 0.7, "mean_absolute_difference_in_changes_between_members_as_percent_of_their_mean_size": 8.3}}}]}